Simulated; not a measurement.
{"formula": "Sr2Cu3O4Cl2", "space_group": "I4/mmm", "property": "lattice thermal conductivity", "of": {"temperature_K": 300}, "method": {"name": "the phonons' Boltzmann equation with three-phonon, four-phonon and isotope scattering but none by spins, and wave-like tunnelling between branches, on forces from r²SCAN", "program": "The DFT code, phono3py 4.13 and FourPhonon 1.3, with our own scripts for the force constants", "known_error": "In our test of r²SCAN near 300 K on 44 crystals that are bonded in three dimensions, it lay typically 13% above single crystals' measured values and 50% above polycrystals', and one in ten was off by a factor of 2. None of those was a metal or a magnet, or held hydrogen."}, "notes": ["The conductivity is a mean over directions, for the perfect lattice as it is at 0 K, whether or not that survives to this temperature.", "The force constants were fitted to the forces in 80 randomly displaced supercells, without the long-range forces of Born charges, for which the crystal's gap in r²SCAN is too narrow.", "The strongest bonds set the cubic forces' share, which says little of a loosely held atom.", "The carriers' medians are weighted by the heat that each mode carries, and that of the free path needn't be the product of the other two. These medians follow whichever modes still carry the heat, so more scattering can raise them.", "The carriers' speed along a direction is only its part that way, and the figures that name no direction are of the mean.", "Branches are counted from the lowest at each wavevector.", "The phonons' mesh has 810 wavevectors, and a listed mode's share of the heat is that of all its equivalent wavevectors together. The modes nearest Γ also stand for the longer waves that the mesh misses, so their shares, and those of the lowest frequencies, depend on the mesh.", "Tunnelling between branches is in the conductivity, and is left out of the shares of the heat and of the medians.", "An element's sites are numbered in the order in which the structure lists them.", "The heat capacity and the diffusivity too are the vibrations' alone.", "Wavevectors q are in the reciprocal axes of the conventional cell.", "The remaining notes are on the crystal's structure and ground state.", "r²SCAN can choose the wrong magnetic order, or give one to a crystal that really has none."], "caution": "The crystal's structure or ground state is in some doubt; see the notes after the results.", "values": {"conductivity_W_per_m_K": 4.1, "conductivity_by_axis_W_per_m_K": {"a": 5.5, "b": 5.5, "c": 1.3}, "isotopically_pure_conductivity_W_per_m_K": 4.1, "conductivity_in_100_nm_grains_W_per_m_K": 3.3, "conductivity_by_axis_within_one_100_nm_grain_W_per_m_K": {"a": 4.4, "b": 4.4, "c": 0.94}, "frequency_below_which_heat_is_carried_in_100_nm_grains_cm-1": {"50%": 73, "90%": 294}, "percent_of_heat_by_the_lowest_three_branches_in_100_nm_grains": 57, "lattice_thermal_diffusivity_mm2_per_s": 2.0, "isochoric_heat_capacity_MJ_per_m3_K": 2.08, "heat_carriers": {"median_free_path_nm": 15, "median_speed_km_per_s": 2.8, "median_lifetime_ps": 5.9, "percent_of_heat_capacity_that_carries_half_the_heat": 2.2}, "heat_carriers_along_the_best_direction": {"median_speed_km_per_s": 2.3, "median_lifetime_ps": 5.4, "percent_of_heat_capacity_that_carries_half_the_heat": 1.6}, "heat_carriers_along_the_worst_direction": {"median_speed_km_per_s": 1.5, "median_lifetime_ps": 17, "percent_of_heat_capacity_that_carries_half_the_heat": 0.23}, "frequency_below_which_heat_is_carried_cm-1": {"50%": 63, "90%": 283}, "percent_of_heat_by_frequency_cm-1": {"0 to 50": 35, "50 to 100": 34, "100 to 150": 8, "150 to 200": 4, "200 to 250": 5, "250 to 300": 6, "300 to 350": 1, "350 to 400": 1, "400 to 450": 1, "over 450": 5}, "percent_of_heat_by_branch": {"1": 17, "2": 22, "3": 26, "4": 2, "5": 3, "6": 2, "7 to 33": 28}, "modes_that_carry_the_most_heat": [{"branch": 3, "at": "q = (1/9, 0, 1/5)", "equivalent_wavevectors": 8, "frequency_cm-1": 48, "speed_km_per_s": 6.0, "lifetime_ps": 15, "percent_of_heat": 5.0}, {"branch": 3, "at": "q = (1/9, 0, 0)", "equivalent_wavevectors": 4, "frequency_cm-1": 46, "speed_km_per_s": 6.2, "lifetime_ps": 16, "percent_of_heat": 3.5}, {"branch": 3, "at": "q = (1/9, 0, 2/5)", "equivalent_wavevectors": 8, "frequency_cm-1": 53, "speed_km_per_s": 5.6, "lifetime_ps": 13, "percent_of_heat": 2.8}, {"branch": 2, "at": "q = (1/9, 1/9, 1/5)", "equivalent_wavevectors": 8, "frequency_cm-1": 38, "speed_km_per_s": 3.5, "lifetime_ps": 22, "percent_of_heat": 2.2}, {"branch": 2, "at": "q = (1/9, 0, 1/5)", "equivalent_wavevectors": 8, "frequency_cm-1": 26, "speed_km_per_s": 3.2, "lifetime_ps": 21, "percent_of_heat": 2.0}, {"branch": 2, "at": "q = (1/9, 0, 0)", "equivalent_wavevectors": 4, "frequency_cm-1": 24, "speed_km_per_s": 3.4, "lifetime_ps": 23, "percent_of_heat": 1.6}, {"branch": 3, "at": "q = (1/9, 0, 3/5)", "equivalent_wavevectors": 8, "frequency_cm-1": 60, "speed_km_per_s": 5.0, "lifetime_ps": 9.6, "percent_of_heat": 1.6}, {"branch": 3, "at": "q = (1/9, 1/9, 1/5)", "equivalent_wavevectors": 8, "frequency_cm-1": 63, "speed_km_per_s": 5.5, "lifetime_ps": 6.1, "percent_of_heat": 1.5}], "heat_capacity_weighted_anharmonic_linewidth_percent_of_frequency": 2.8, "cubic_forces_at_classical_thermal_displacements_percent_of_harmonic": 20, "four_phonon_percent_of_heat_carrying_phonons_scattering": 9, "tunnelling_percent_of_conductivity": 8}, "structure": {"cell": {"a": 5.442, "c": 12.76}, "sites": [["Sr", "4e", 0, 0, 0.3622], ["Cu", "2a", 0, 0, 0], ["Cu", "4c", 0, 0.5, 0], ["O", "8h", 0.2515, 0.2515, 0], ["Cl", "4d", 0, 0.5, 0.25]], "relaxed_in": "r²SCAN", "starting_structure": "a measured one from the Crystallography Open Database"}, "ground_state": {"method": "r²SCAN", "program": "dft", "energy_above_hull_meV_per_atom": 23, "magnetic_order": "ferrimagnetic", "kind_of_order_is_decided_in_this_method": false}, "notes_on_the_results": {"notes": ["The forces are those of the ferrimagnetic state that was calculated, at 0 K. Its spins then have less symmetry than the crystal, so the fit averages the force constants over their domains, and misses the harmonic forces by 3.6%. Heat that the spins carry is left out, and so is their scattering of phonons. That scattering would lower the lattice's part, above all where the spins are disordered. In our test at 300 K, MnF₂, MnO and MnTe, and NiO and Fe₂O₃ with a U, came out at 0.7 to 1.4 times their measured conductivities, but Cr₂O₃ at 3.4 times.", "The conductivity would be 10% higher without four-phonon scattering, and unchanged in the relaxation-time approximation.", "Our own correction for the longest sound waves, which phono3py's mesh samples poorly, gives 9% of the conductivity.", "The grains' walls are taken to scatter every phonon. The conductivity in grains includes 0.31 W/(m K) of tunnelling, which was calculated again with the walls' scattering added to the modes' widths. The values by axis within one grain include tunnelling.", "Tunnelling isn't calculated again for the mean values without four-phonon scattering and with one isotope of each element, but is held at 0.31 W/(m K).", "By the fitted force constants, the lowest optical mode at Γ is 105 cm⁻¹, moving the atoms mostly perpendicular to c, with 48% of its kinetic energy on Cl, 33% on Cu (20% on Cu2 and 12% on Cu1) and 11% on Sr; and the lowest mode of the waves that double the cell, at the zone-boundary point q = (0, 0, 1), is 40 cm⁻¹, moving the atoms mostly perpendicular to c, with 52% of its kinetic energy on Cu (34% on Cu2 and 18% on Cu1), 28% on Sr and 17% on O. A mode can be low because its atoms are heavy, so these shares needn't show which atom is held most loosely.", "A separate calculation of its harmonic spectrum, by frozen waves, found no imaginary mode at its own wavevectors.", "The remaining notes are on the crystal's structure and ground state.", "The magnetic order is undecided, since the lowest states are too close to rank with confidence.", "Without a U, the gap in r²SCAN of a compound with moments on an open d shell can be several times too narrow."]}, "run_times": {"this_property": ["Drawing of randomly displaced supercells: 1 s on 4 vCPUs (AMD EPYC).", "r²SCAN single point, 84 runs (spin-polarised): from 27 s (33 atoms, 32 k-points) to 3.2 min (55 atoms, 24 k-points) on 16 vCPUs, summing to 82 min.", "phono3py and FourPhonon, phonon Boltzmann transport with three-phonon scattering and randomly sampled four-phonon processes, after a fit of force constants to given forces (11 atoms, 810 three-phonon q-points): 4.4 min on 16 vCPUs (Intel Xeon).", "Together these used 23 vCPU-hours."]}}